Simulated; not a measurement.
{"formula": "LuNiSi3", "space_group": "Cmmm", "property": "sound speeds, the Debye temperature, and rough estimates of the thermal conductivity", "method": {"name": "Christoffel's equation for sound, starting from the crystal as relaxed in r²SCAN", "program": "dft", "run_in": "r²SCAN", "by_quantity": ["Debye temperature, longitudinal speed of sound, transverse speed of sound: r²SCAN, from the elastic constants"], "in_general": "The elastic constants, from strained cells in the ground state's own method, give the speeds and the Debye temperature. Cahill's model gives the conductivity of a glass, and Slack's formula a rough one for the crystal, with no scattering calculated and the anharmonicity guessed from Poisson's ratio. In our test on 51 measured crystals, with r²SCAN's elastic constants, Slack's was typically off by a factor of 2.6, either way. The ground state's own program gives the stresses. Our own scripts fit the elastic constants to them, and apply the published formulas."}, "structure": {"cell": {"a": 3.878, "b": 20.747, "c": 3.883}, "sites": [["Lu", "4i", 0, 0.1692, 0], ["Ni", "4j", 0, 0.3888, 0.5], ["Si", "4i", 0, 0.4434, 0], ["Si", "4j", 0, 0.0567, 0.5], ["Si", "4j", 0, 0.2821, 0.5]], "relaxed_in": "r²SCAN", "starting_structure": "a calculated one, made by putting other elements into a structure from the Materials Project or the Crystallography Open Database and relaxing it with the learned potential PET-OMat"}, "values": {"longitudinal_sound_speed_of_a_polycrystal_in_km/s": 6.17, "shear_sound_speed_of_a_polycrystal_in_km/s": 3.71, "Debye_mean_of_the_sound_speeds_in_km/s": 4.09, "highest_sound_speed_in_any_direction_in_km/s": 6.96, "lowest_sound_speed_in_any_direction_in_km/s": 3.41, "acoustic_impedance_of_a_polycrystal_in_MRayl": 41.7, "Debye_temperature_from_the_elastic_constants_in_K": 487, "least_lattice_thermal_conductivity_at_300_K_by_Cahill's_model_in_W/(m_K)": 1.04, "lattice_thermal_conductivity_at_300_K_by_Slack's_formula_in_W/(m_K)": null}, "notes_on_the_results": {"notes": ["Sound, from the elastic constants by the DFT code's r²SCAN: in a polycrystal 6.17 km/s lengthwise and 3.71 in shear, from a bulk modulus of 133 GPa, a shear modulus of 92.8 GPa and a density of 6.76 g/cm³. Its acoustic impedance is 41.7 MRayl.", "The three waves' speeds in km/s are 6.15, 3.89 and 3.41 along a; 6.96, 3.89 and 3.55 along b; 5.82, 3.55 and 3.41 along c. Over all directions they range from 3.41 to 6.96.", "Debye temperature: 487 K, from a mean speed of 4.09 km/s, which is over the single crystal's directions and weights the slowest waves most.", "Cahill's model gives 1.04 W/(m K) at 300 K for the conductivity that its lattice would have as a glass, which is roughly the least that it could have.", "In r²SCAN it is a metal, whose electrons carry and scatter heat, so Slack's estimate is left out."]}, "run_times": {"this_calculation": ["r²SCAN relaxation in a fixed cell for the elastic constants, 6 runs (10 atoms, 5,508 k-points): from 5.0 min (4 steps) to 14 min (7 steps) on 16 vCPUs, summing to 52 min."]}}